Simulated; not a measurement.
{"formula": "Ba2Bi3Sb2", "space_group": "C2/m", "property": "optical response and colour of a metal", "method": {"name": "r²SCAN+rVV10", "program": "dft", "known_error": "In our tests on 21 metals, its reflectance near 633 nm missed the measured one by 4 percentage points in the median, but by 19 to 28 in copper, TiN and AuAl₂, and in an earlier test by 38 in VN."}, "notes": ["The spectrum is that of independent particles, without local fields or spin–orbit coupling. The free electrons' damping isn't calculated, but taken as 0.1 eV. The transitions between bands are smeared by 0.1 eV, and their lifetimes, which would smooth peaks and dips, are left out.", "A reflectance is a flat surface's at normal incidence, and the colour is that of its mirror reflection in daylight. They and ε are means over polarisations. The film is free-standing and has that mean ε, and the sunlight is AM1.5G. The sphere is far smaller than the wavelength, and a value for a range is a mean over photon energy.", "The lowest plasmon is taken as the first energy at which ε₁ rises through zero with an ε₂ under 2, or under 5 if that zero is sharp. The strongest peak of energy loss can lie far higher. Over 8 eV ε₁ often grazes zero, so the plasmon can be many eV wide, and another zero could have counted. Its energy hasn't been tested against measurement."], "values": {"unscreened_plasma_energy_of_free_electrons_eV": 3.8, "least_unscreened_plasma_energy_over_polarisations_eV": 2.16, "polarisation_of_plasmon_and_onset": "in the direction in which the crystal conducts best", "lowest_plasmon_eV": 11.19, "interband_onset_eV": null, "reflectance_percent": {"450 nm": 52, "550 nm": 54, "633 nm": 54, "650 nm": 54}, "permittivity_at_633_nm": {"ε1": -2.2, "ε2": 20}, "interband_ε2": {"0.5 eV": 31, "0.75 eV": 36, "1 eV": 24, "1.25 eV": 21, "1.5 eV": 24, "2 eV": 19, "3 eV": 11, "5 eV": 7.0}, "plasmonic_quality_−ε1/ε2_at_633_nm": 0.11, "colour_CIELAB": {"L*": 79, "a*": -1, "b*": 2, "C*": 2}, "sunlight_absorbed_by_an_opaque_piece_percent": 45, "daylight_through_a_10_nm_film_percent": 26, "width_of_hyperbolic_range_eV": 0.0, "absorption_of_a_small_sphere_in_water_um2_per_um3": {"400 to 700 nm": 15, "700 to 1350 nm": 5.0}, "mean_interband_ε2_from_800_to_2500_nm": 27}, "structure": {"cell": {"a": 12.408, "b": 5.464, "c": 7.546, "beta": 98.99}, "sites": [["Ba", "4i", 0.3708, 0, 0.2119], ["Bi", "2a", 0, 0, 0], ["Bi", "4i", 0.118, 0, 0.4205], ["Sb", "4i", 0.3349, 0, 0.7298]], "relaxed_in": "r²SCAN+rVV10", "starting_structure": "a calculated one from the Alexandria database"}, "ground_state": {"method": "r²SCAN+rVV10", "program": "dft", "energy_above_hull_meV_per_atom": 104, "magnetic_order": "none"}, "notes_on_the_results": {"notes": ["The free electrons' plasma energy is 3.80 eV (4.6 along b, 4.2 at 48° from c and 2.2 at 39° from a). The plasmon is given for light polarised in the direction in which the crystal conducts best. That polarisation's ε₁ first rises through zero at 1.25 eV, but with an ε₂ of 21 that is too damped to count as a plasmon. The lowest zero that is sharp, or has little loss, is the plasmon at 11.19 eV.", "Up to 8 eV, the mean ε₂ of the transitions between bands has a local peak of 38 at 0.7 eV. For light polarised in the direction in which the crystal conducts best, the ε₂ of the transitions between bands is already over 1 at 0.3 eV, the lowest energy that is looked at, so no onset is given. A clear window, in which it stays under 1 just above the plasmon, is looked for only where the plasmon lies under 5 eV.", "At 633 nm, by axis, ε is −10 + 23i at 44° from c, −3.5 + 26i along b and 6.9 + 11i at 35° from a. Depending on the polarisation, the reflectance runs from 37 to 65%, a contrast of 28 points.", "The absorption of a small sphere of it in water has no strong, clear peak between 0.5 and 5 eV, but rises to 78 μm² per μm³ by 5 eV. The sphere's plasmon needs ε₁ near −3.5 and a small ε₂.", "From 0.44 eV to 4.45 eV, ε₁ is negative for one polarisation and positive for another. But to count as hyperbolic it has to be larger in size than ε₂ in both, and no such range is 0.05 eV wide. Within that stretch it comes nearest at 2.94 eV, where ε is −7.3 + 10i at 45° from c and 7.4 + 10i at 36° from a."]}, "run_times": {"this_property": ["r²SCAN+rVV10 single point with independent-particle optics (7 atoms, 288 k-points, 144-point k-mesh for the optics, 126 bands, k·p interpolation between the k-points): 30 s on 16 vCPUs (AMD EPYC)."]}}